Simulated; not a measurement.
{"formula": "Na4YPu3S8", "space_group": "R-3m", "property": "relaxed structure and formation energy", "method": {"name": "r²SCAN", "program": "dft", "known_error": "On compounds of Pa to Cm in our tests, with or without rVV10, it missed over 50 measured formation enthalpies by 0.07 to 0.08 eV per atom and 147 volumes by 2.2% on average."}, "notes": ["A learned potential took the relaxation's first steps, and DFT finished it. No distortion of lower symmetry was looked for, except any that an order of spins or orbitals brings, so the crystal may be unstable against one.", "The values with spin–orbit coupling rest on a further run, with no atom moved and the spins started along c. All the others leave it out. With Pa to Cm we haven't tested the coupling's effect on the formation energy against measurement, and it can differ much between functionals and between programs.", "The hull is built from a list of measured and predicted phases of these elements, in the same method. Most of those were relaxed by a learned potential and then loosely by DFT, which in a few left the potential's cell as it was.", "In our tests the cohesive energies of 22 transition metals missed by 0.4 eV per atom on average, and a compound carries its elements' errors in proportion.", "In our tests the cohesive energies of Th to Cm missed by up to 1 eV per atom.", "The density takes Pu's mass number as 244.", "A label such as Na1 counts that element's sites, in the structure's order.", "The formation energy is relative to bcc Na, hcp Y (ferromagnetic in r²SCAN, unlike the real metal; the moments lower that metal by about 40 meV per Y atom), distorted δ-Pu (not its usual form, antiferromagnetic in r²SCAN, unlike the real metal) and orthorhombic S₈.", "Our list of phases has no other structure of this formula, so none was compared.", "A partly filled 5f shell has several states in r²SCAN, and a calculation can end in one that is up to 0.1 eV per atom above the lowest, with another gap and another ranking of the magnetic orders.", "The moments on plutonium are the spins alone, without the orbital moment, which opposes the spin and is usually as large or larger. The real moments on plutonium, and their order, may be quite different, or they may vanish. With five 5f electrons plutonium's real moment is about 1 μB at most, and with six it is zero, so a larger spin here doesn't mean a larger real moment.", "Plutonium has no stable isotope, so this crystal is radioactive.", "Whether the band gap is direct is left open, since the calculated cell is nearly 4 copies of a smaller one, whose bands it folds together. r²SCAN puts the filled 5f levels of plutonium too high and the empty ones too low, so the real gap may be much wider than r²SCAN's.", "With spin–orbit coupling a gap in r²SCAN is usually too narrow, so it needn't be nearer the real one than the gap without.", "r²SCAN can choose the wrong magnetic order, or give one to a crystal that really has none."], "caution": "Some of these results are doubtful; see the notes after them.", "structure": {"cell": {"a": 8.119, "c": 19.796}, "sites": [["Na", "3a", 0, 0, 0], ["Na", "9e", 0.5, 0, 0], ["Y", "3b", 0, 0, 0.5], ["Pu", "9d", 0.5, 0, 0.5], ["S", "6c", 0, 0, 0.2441], ["S", "18h", 0.1644, 0.8356, 0.5765]], "relaxed_in": "r²SCAN", "before_relaxation": {"source": "a calculated one from the Alexandria database", "space_group": "R-3m", "cell": {"a": 8.063, "c": 19.891}, "sites": [["Na", "3a", 0, 0, 0], ["Na", "9e", 0.5, 0, 0], ["Y", "3b", 0, 0, 0.5], ["Pu", "9d", 0.5, 0, 0.5], ["S", "6c", 0, 0, 0.2413], ["S", "18h", 0.1659, 0.8341, 0.5758]]}}, "values": {"formation_energy_eV_per_atom": -1.994, "energy_above_hull_meV_per_atom": 0, "cohesive_energy_eV_per_atom": 4.61, "band_gap_eV": 0.77, "density_g_per_cm3": 5.16, "volume_Å3_per_atom": 23.54, "magnetic_order": "ferromagnetic", "kind_of_order_is_decided_in_this_method": false, "net_moment_μB_per_formula_unit": 15.0, "formation_energy_with_spin_orbit_eV_per_atom": -1.981, "band_gap_with_spin_orbit_eV": 0.62, "dimensions_of_bonding": 3, "is_polar": false, "nearest_neighbours_Å": {"Y–S": 2.76, "Pu–S": 2.8, "Na–S": 2.93}, "neighbours": {"Na1": "6 S at 2.97 Å [NaS₆ octahedron]", "Na2": "6 S (4 at 2.93 and 2 at 2.94 Å) [NaS₆ octahedron, angles 86 to 94°]", "Y": "6 S at 2.76 Å [YS₆ octahedron]", "Pu": "6 S at 2.80 Å [PuS₆ octahedron, angles 86 to 94°]", "S1": "3 Pu at 2.80 Å and 3 Na at 2.94 Å", "S2": "1 Y at 2.76 Å, 2 Pu at 2.80 Å and 3 Na (2 at 2.93 and 1 at 2.97 Å)"}, "lowest_mixture_of_other_formulas": [{"formula": "NaPuS2", "space_group": "R-3m", "share_of_atoms": 0.75, "formation_energy_eV_per_atom": -1.938, "structure_is_by_analogy": true}, {"formula": "NaYS2", "space_group": "R-3m", "share_of_atoms": 0.25, "formation_energy_eV_per_atom": -2.146, "structure_is_from": "the Materials Project"}], "energy_above_that_mixture_meV_per_atom": -4}, "notes_on_the_results": {"notes": ["Through its 6 S, Na1 shares edges with 6 Na and 6 Pu, and corners with 6 Y. Through its 6 S, Na2 shares edges with 6 Na, 2 Y and 4 Pu, and corners with 6 Pu. Through its 6 S, Y shares edges with 6 Na and 6 Pu, and corners with 6 Na. Through its 6 S, Pu shares edges with 6 Na, 2 Y and 4 Pu, and corners with 6 Na.", "The magnetic order is undecided, since the lowest states are too close to rank with confidence."]}, "run_times": {"relaxation_and_ground_state": ["The learned potential PET-OMat, first guess at the structure, which DFT may not use (16 atoms): 12 s on 4 vCPUs (Intel Xeon).", "r²SCAN single point, 5 runs (16 atoms, spin-polarised): from 17 s to 50 s (both of those: 3×3×3 k-mesh, light settings) on 4 vCPUs (AMD EPYC), summing to 2.4 min.", "r²SCAN single point, 9 runs (spin-polarised): from 16 s (32 atoms, 25 k-points, light settings) to 3.1 min (64 atoms, 16 k-points, light settings) on 16 vCPUs (Intel Xeon), summing to 11 min.", "r²SCAN relaxation (16 atoms, 4×4×4 k-mesh, spin-polarised, 6 steps): 91 s on 16 vCPUs (Intel Xeon).", "r²SCAN single point with band energies, 3 runs (16 atoms, spin-polarised): from 26 s (3×3×3 k-mesh, bands at 16 k-points) to 96 s (128 k-points, bands at 61 k-points) on 16 vCPUs (Intel Xeon), summing to 2.6 min.", "r²SCAN+SOC single point with band energies, 2 runs (16 atoms, 3×3×3 k-mesh): 2.9 min (bands at 16 k-points) and 7.4 min (with a search for the band edges over many further k-points) on 16 vCPUs (Intel Xeon).", "Together these used 7.0 vCPU-hours."]}}